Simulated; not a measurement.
{"formula": "CoFeO(PO4)", "space_group": "Pnma", "property": "refractive index and optical absorption", "method": {"name": "r²SCAN+U by independent particles, moved to HSE06's gap, without excitons, local fields, phonons or spin–orbit coupling", "program": "dft", "known_error": "We have no test on magnets, and in our tests on 54 other crystals with direct gaps over 1.2 eV, it missed the refractive index measured below the gap by 3% on average."}, "notes": ["In a magnet one shift for all transitions is crude, and those within an ion's own shell, which colour many such crystals, are missing.", "The onsets share the error of HSE06's gap. In our tests on 44 magnetic insulators of 3d metals, HSE06 missed the measured gap, mostly an edge of absorption, by 0.7 eV on average, and was usually too wide.", "The remaining notes are on the crystal's structure and ground state.", "In our tests on oxides, the gap in r²SCAN with a U missed measured ones by 0.5 eV on average, and was about as often too wide as too narrow.", "r²SCAN+U can choose the wrong magnetic order, or give one to a crystal that really has none."], "values": {"refractive_index_at_long_wavelengths": 1.93, "electronic_permittivity": 3.71, "refractive_index_at_589_nm": 2.0, "refractive_index_at_589_nm_by_polarisation": {"along a": 2.12, "along b": 1.91, "along c": 1.96}, "birefringence_at_long_wavelengths": 0.148, "birefringence_at_589_nm": 0.211, "abbe_number": 14, "onset_of_direct_absorption_at_1_per_μm_eV": 3.31, "onset_above_band_gap_eV": 0.12, "onset_of_direct_absorption_at_10_per_μm_eV": 3.47, "direct_absorption_at_589_nm_per_μm": 0, "efficiency_of_an_ideal_solar_cell_0.5_μm_thick_by_direct_absorption_percent": 2.3}, "structure": {"cell": {"a": 7.251, "b": 6.474, "c": 7.474}, "sites": [["Co", "4a", 0, 0, 0], ["Fe", "4c", 0.1486, 0.25, 0.2879], ["P", "4c", 0.3751, 0.25, 0.8625], ["O", "4c", 0.0489, 0.25, 0.5248], ["O", "4c", 0.201, 0.25, 0.9821], ["O", "4c", 0.4002, 0.25, 0.3527], ["O", "8d", 0.1299, 0.5587, 0.2398]], "relaxed_in": "r²SCAN+U (U = 2.3 eV on Co and 2.5 eV on Fe)", "starting_structure": "a measured one from the Crystallography Open Database"}, "ground_state": {"method": "r²SCAN+U", "program": "dft", "energy_above_hull_meV_per_atom": 0, "magnetic_order": "antiferromagnetic"}, "notes_on_the_results": {"notes": ["Every transition is moved up by 0.87 eV, which makes the least direct gap 3.22 eV, as in HSE06. That is also its band gap, to within 0.02 eV.", "The transition across r²SCAN+U's least direct gap, at Γ, is forbidden or nearly so: its Kane energy 2|p|²/m is under 0.01 eV. No transition at that point up to 3.0 eV higher has a mean Kane energy of 1 eV.", "The polarisations' onsets lie close together: their spread, from where one reaches 1 per μm to where all do, is 0.06 eV.", "Up to 10 eV, the mean ε₂, smoothed, has peaks of 2.8 at 3.6 eV, 2.1 at 5.6 eV and 2.2 at 6.4 eV.", "Sunlight (AM1.5G) offers 1.1 mA/cm² above the band gap of 3.20 eV, of which a film 500 nm thick on a mirror, with no reflection at its front, absorbs 0.9. With only the radiative loss of a perfect absorber with that gap, a film's efficiency would be 2.3%."]}, "run_times": {"this_property": ["HSE06 single point with band energies (32 atoms, 36 k-points, bands at 9 k-points, spin-polarised): 4.0 min on 16 vCPUs (AMD EPYC).", "r²SCAN+U single point with independent-particle optics, 2 runs (32 atoms, 120 k-points, spin-polarised): 1.9 min (1 k-point for the optics, 83 empty bands) and 32 min (122 empty bands) on 16 vCPUs (AMD EPYC).", "Together these used 10 vCPU-hours."]}}